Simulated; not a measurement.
{"formula": "KLuW2O8", "space_group": "C2/c", "property": "the electronic and static permittivities, Born charges and optical vibrations at Γ", "method": {"name": "the dielectric response, starting from the crystal as relaxed in r²SCAN0", "program": "our DFT code", "run_in": "r²SCAN0", "by_quantity": ["birefringence: r²SCAN0, of the electrons alone, at long wavelengths; in size", "refractive index: r²SCAN0, of the electrons alone, at long wavelengths"], "in_general": "Perturbation theory gives the electronic permittivity and, except in most magnets, the Born charges. Where it can't take the ground state's functional, another stands in. Harmonic vibrations give the ions' part. Against measurements, r²SCAN's electronic permittivity was typically 5% off (HSE06's 2%), at worst 31% high or 66% low, and the top frequency 3%. Across 120 crystals, r²SCAN's static permittivity was typically 4% off below 20, and 21% above. Our DFT code gives the electrons' response and force constants. A repeat uses VASP. Our own scripts take slopes where runs give only forces or Berry phases, impose symmetry and sum rules, find the modes, and apply Gonze and Lee's formulas.", "caveats": ["Our DFT code calculated the response to a field and the vibrations at Γ by perturbation theory in r²SCAN0, for the relaxed crystal. The force constants come from a coarser k-mesh than usual, and are corrected by the change that r²SCAN shows between the two. The field's k-mesh was a little too coarse. So the response is corrected by two thirds of the change that r²SCAN shows from that mesh to a converged one, since HSE06's electronic permittivity changed by about that share in our tests.", "Those differ slightly, which adds to the error of any difference between the runs, and can by itself fail a check."]}, "structure": {"cell": {"a": 10.571, "b": 10.215, "c": 7.447, "beta": 130.8}, "sites": [["K", "4e", 0, 0.2013, 0.25], ["Lu", "4e", 0, 0.773, 0.25], ["W", "8f", 0.1975, 0.4994, 0.235], ["O", "8f", 0.0221, 0.391, 0.9675], ["O", "8f", 0.1267, 0.0842, 0.6896], ["O", "8f", 0.1914, 0.4246, 0.4437], ["O", "8f", 0.221, 0.1568, 0.1227]], "relaxed_in": "r²SCAN0", "starting_structure": "a measured one from the Crystallography Open Database"}, "values": {"electronic_permittivity": 3.77, "static_permittivity": 12.2, "refractive_index": 1.94, "birefringence": 0.068, "lowest_optical_vibration_at_Γ_in_cm⁻¹": 65, "highest_vibration_at_Γ_without_the_longitudinal_shift_in_cm⁻¹": 987, "highest_vibration_at_Γ_with_the_longitudinal_shift_in_cm⁻¹": 989}, "notes_on_the_results": {"notes": ["Our DFT code calculated the response to a field and the vibrations at Γ by perturbation theory in r²SCAN0, for the relaxed crystal. The force constants come from a coarser k-mesh than usual, and are corrected by the change that r²SCAN shows between the two. The field's k-mesh was a little too coarse. So the response is corrected by two thirds of the change that r²SCAN shows from that mesh to a converged one, since HSE06's electronic permittivity changed by about that share in our tests. Uncorrected, its mean is 3.72.", "Electronic permittivity ε∞, with the ions held: 3.63 along b, and from 3.77 to 3.90 in the plane of a and c, with a mean of 3.77. Well below the gap and above the vibrations, the mean gives a refractive index of 1.940, and the birefringence is 0.068.", "Born charges in e, as means over directions, with their range over an element's sites: K +1.24, Lu +4.53, W +5.95, O −2.40 to −2.10.", "Static permittivity, with the ions free and the cell held: 10.9 along b, and from 11.2 to 14.6 in the plane of a and c, with a mean of 12.2. Of the 8.47 that the ions add to the mean, 1.32 comes from the vibration at 274 cm⁻¹ (kinetic energy 86% O and 13% W), 1.02 from that at 159 cm⁻¹ (46% K, 24% W, 16% Lu and 13% O) and 0.76 from that at 144 cm⁻¹ (70% K, 13% W and 11% Lu). The lowest vibration that adds 0.1 or more is at 104 cm⁻¹ (47% W, 39% Lu and 10% O), and adds 0.21. The polar vibrations' mean frequency, weighted by what each adds and taken over inverse squares, is 188 cm⁻¹.", "Optical vibrations at Γ, without the longitudinal shift, run from 65 to 987 cm⁻¹, and number 69. The lowest one's kinetic energy is 58% Lu and 34% W, and the highest one's 97% O. With the field that a long polar wave brings, the highest frequency in any direction is 989 cm⁻¹."]}, "run_times": {"this_calculation": ["Our DFT code, r²SCAN0 DFPT Γ-point phonons with their ground state (24 atoms, 16 k-points): 76 min on 16 vCPUs (Intel Xeon).", "Our DFT code, r²SCAN DFPT Γ-point phonons with their ground state, 2 runs (24 atoms): 42 s (16 k-points) and 74 s (3×3×3 k-mesh) on 16 vCPUs (Intel Xeon).", "Our DFT code, r²SCAN0 single point (24 atoms, 2×2×2 k-mesh): 12 s on 16 vCPUs (AMD EPYC).", "Our DFT code, r²SCAN0 DFPT permittivity and Born charges with their ground state (24 atoms, 2×2×2 k-mesh): 4.4 min on 16 vCPUs (AMD EPYC).", "Our DFT code, r²SCAN DFPT permittivity and Born charges with their ground state (24 atoms, 2×2×2 k-mesh): 56 s on 16 vCPUs (AMD EPYC).", "Our DFT code, r²SCAN DFPT permittivity and Born charges with their ground state (24 atoms, 3×3×3 k-mesh, further k-points of its own for the field's response): 13 s on 16 vCPUs (AMD EPYC).", "Together these used 22 vCPU-hours."]}}